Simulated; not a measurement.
{"formula": "MgAu4Zn2Ga", "space_group": "R-3m", "property": "orbital make-up of the electronic states", "method": {"name": "r²SCAN, with Löwdin's projections of the states", "program": "our DFT code", "known_error": "In our tests on 61 crystals, our DFT code and VASP agreed within 0.05 eV on a centre and 1 point on a share nine times in ten, but another choice of orbitals often changes a share by 10 to 60% of itself, and typically moves a centre by 0.1 eV, or by 0.3 for an early metal's d and 0.7 for a metal's p."}, "notes": ["Our DFT code projects the states on free atoms' orbitals, made orthogonal by Löwdin's method, and our own script averages over energy, so counts and shares are approximate.", "A shell's centre is the mean energy of the middle 80% of its filled states, over all its element's atoms, and its marks are the means around their 10% and 90% points. Its count includes its share of the bonds, so a formally empty shell has one too.", "In our tests against measurement (in arXiv:1505.05245 and arXiv:2007.11150), r²SCAN put the d states of Zn and Cd 1.6 to 3.2 eV too high.", "Energies are from the Fermi level, and states are counted down to −12 eV, or −17 for Zn 3d, Ga 4s and Ga 4p. A shell may have gaps between its marks, so its centre is a mean and needn't be a level. Weight in a distant band can pull a mark far out, and the centre too.", "Densities of states are of both spins, and are converged to about 5%, except beside narrow peaks and in dips. Those at the Fermi level are averaged over about 0.1 eV, so beside a steep edge they take in its tail.", "These states are calculated without spin–orbit coupling, which would split Au 5d."], "caution": "Some of these results are doubtful; see the notes after them.", "values": {"filled_shells": {"Au 5d": {"electrons_per_atom": 9.7, "centre_eV": -5.28, "lower_mark_eV": -6.9, "upper_mark_eV": -3.9}, "Zn 3d": {"electrons_per_atom": 10.0, "centre_eV": -8.0, "lower_mark_eV": -8.2, "upper_mark_eV": -7.0}, "Ga 4s": {"electrons_per_atom": 1.5, "centre_eV": -7.02, "lower_mark_eV": -10.2, "upper_mark_eV": -1.2}, "Ga 4p": {"electrons_per_atom": 2.8, "centre_eV": -4.4, "lower_mark_eV": -8.2, "upper_mark_eV": -0.9}}, "states_at_the_fermi_level_per_eV_per_atom": 0.24, "mean_states_per_eV_per_atom_in_ranges_from_the_fermi_level": {"−1.5 to 0 eV": 0.25, "−0.3 to 0 eV": 0.24, "0 to 0.3 eV": 0.26, "0 to 1.5 eV": 0.27}, "shares_at_the_fermi_level_percent": {"Ga 4p": 14, "Au 5d": 12, "Ga 4s": 8, "Zn 3d": 1, "the rest": 65}, "states_at_the_fermi_level_per_eV_per_atom_of_its_element": {"Au 5d": 0.058, "Zn 3d": 0.005, "Ga 4s": 0.15, "Ga 4p": 0.27}}, "structure": {"cell": {"a": 4.509, "c": 22.224}, "sites": [["Mg", "3a", 0, 0, 0], ["Au", "6c", 0, 0, 0.1265], ["Au", "6c", 0, 0, 0.3785], ["Zn", "6c", 0, 0, 0.2546], ["Ga", "3b", 0, 0, 0.5]], "relaxed_in": "r²SCAN", "starting_structure": "a calculated one from the Alexandria database"}, "ground_state": {"method": "r²SCAN", "program": "our DFT code", "energy_above_hull_meV_per_atom": 60, "magnetic_order": "none"}, "notes_on_the_results": {"notes": ["Within 1.5 eV of the Fermi level the density of states, per eV and atom and averaged over about 0.1 eV, is highest (0.33) at +1.05 eV. Within 1.5 eV of the Fermi level it is lowest (0.22) at +0.65 eV.", "The rest of the states lies in shells that aren't named, such as most elements' outer s, or in no orbital, as between the atoms. At the Fermi level it is so large that the named shells are a poor description. Most metals' empty p shells aren't projected on, so their neighbours' counts and shares take in part of that weight."]}, "run_times": {"this_property": ["Our DFT code, r²SCAN single point with density of states (8 atoms, 9×9×9 k-mesh, 17×17×17 k-mesh for the density of states): 14 s on 16 vCPUs (AMD EPYC)."]}}